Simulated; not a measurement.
{"formula": "Sr2ZnP2", "space_group": "Ibam", "property": "point defect", "of": {"defect": "Li on Sr's site"}, "method": {"name": "HSE06 supercell at one k-point, with the atoms held where r²SCAN+rVV10 left them after a search in PBEsol, and corrected for its size", "program": "VASP 6.6.1, with our DFT code for the band gap and the permittivities, and pydefect 0.10.1 for the correction"}, "notes": ["Charges from +1 to −1 were calculated, in a supercell of 50 atoms whose images lie 11.6 Å apart. There, at one mean-value k-point, away from Γ, VASP relaxed ten defect structures with PBEsol, and then, with r²SCAN+rVV10, the best at each charge that the defect held. A relaxation stops, often at its first step in the second functional, once it is predicted to gain under 4 meV more in the first or 8 meV in the second, and that gain is counted. One that runs out of steps may have up to 50 meV left. The size correction (after Kumagai and Oba) uses a static permittivity of 14 to 21 by axis.", "Only the nearest neighbours are listed, so longer bonds may be left out.", "A shallow level's depth isn't the hybrid's own, since the model takes its mass and permittivity from the study in r²SCAN."], "caution": "Some of these results are doubtful; see the notes after them.", "values": {"host_band_gap_eV": 1.4, "stable_charges": [0, -1], "transition_levels": [{"charges": "0/-1", "above_valence_band_eV": 0.02, "below_conduction_band_eV": 1.38, "kind": "shallow acceptor"}]}, "structure": {"cell": {"a": 6.443, "b": 12.456, "c": 6.173}, "sites": [["Sr", "8j", 0.1912, 0.3594, 0], ["Zn", "4a", 0, 0, 0.25], ["P", "8j", 0.2089, 0.1109, 0]], "relaxed_in": "r²SCAN+rVV10", "starting_structure": "a calculated one from the Open Quantum Materials Database"}, "ground_state": {"method": "r²SCAN+rVV10", "program": "our DFT code", "energy_above_hull_meV_per_atom": 0, "magnetic_order": "none"}, "notes_on_the_results": {"notes": ["VASP then ran HSE06 on two of the defect's structures and on the perfect cell, with the atoms held. Those are the states that were stable in r²SCAN or might become so, and the hybrid hasn't tested any other charge. The valence-band top is the perfect cell's highest level, moved by r²SCAN's step from its k-point to the true top, and the gap of 1.4 eV is HSE06's by our DFT code.", "As the Fermi level rises through the gap, the defect's charge goes from 0 to −1. (0/−1) is shallow: no deeper state of its hole was found, and a hydrogen-like model with a calculated band mass of 0.54 free-electron masses binds it by roughly 0.024 eV. No positive state was found to be stable in the gap.", "Counting from the valence-band top, the study from r²SCAN+rVV10's energies, in the same gap, has (0/−1) shallow, about 0.024 eV from the valence-band top by a hydrogen-like model.", "At a charge of −1, it has 3 P at 2.68 to 3.21 Å, 2 Zn at 2.94 Å and 4 Sr at 3.56 to 4.28 Å, where Sr had 2 Zn at 3.07 Å, 6 P at 3.10 to 3.36 Å and 6 Sr at 3.95 to 4.22 Å (of which 2 Sr are now 4.48 to 4.65 Å away and 3 P are now 3.33 to 3.88 Å away), and lies 0.5 Å off the site.", "In HSE06 some of the charge is in a band at a charge of 0, so that state is left out.", "These further numbers aren't settled. A state at a charge of 0 isn't counted, since some of the charge is in a band. If it is counted, then by HSE06's own states, at 0 and −1, (0/−1) lies 0.05 eV above the valence-band top. The energy of so spread a hole depends on the cell. At its one k-point, the perfect crystal's highest filled level lies 0.21 eV below the valence-band top, and the hole gains up to 0.11 eV by exchange with itself.", "The remaining notes are on the crystal's structure and ground state.", "At its size, the gap in r²SCAN+rVV10 is typically 20 to 40% too narrow, by our tests, and can be under half the real one."], "on_the_method": {"known_error": "Only two deep acceptors' levels were checked, which were 0.06 and 0.13 eV deeper than measured."}}, "run_times": {"this_property": ["Our DFT code, r²SCAN single point, 2 runs (10 atoms): 10 s (36 k-points) and 14 s (147 k-points) on 4 vCPUs (AMD EPYC).", "Our DFT code, r²SCAN single point with band energies, 2 runs (10 atoms, 36 k-points): 8 s (bands at 8 k-points) and 21 s (bands at 63 k-points) on 4 vCPUs (AMD EPYC).", "Our DFT code, HSE06 single point with band energies (10 atoms, 75 k-points, bands at 1 k-point): 2.1 min on 16 vCPUs (Intel Xeon).", "Our DFT code, r²SCAN single point with band energies (10 atoms, 75 k-points, bands at 4 k-points): 10 s on 4 vCPUs (Intel Xeon).", "Our DFT code, r²SCAN DFPT Γ-point phonons, permittivity and Born charges with their ground state (10 atoms, 96 k-points, further k-points of its own for the field's response): 40 s on 16 vCPUs (Intel Xeon).", "pydefect, finite-size charge corrections, 10 runs: 1 to 2 s each on 4 vCPUs (AMD EPYC), summing to 11 s.", "Its runs, timed or not, include those on the perfect crystal, and the semilocal search for the defect's structures."]}}